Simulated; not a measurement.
{"formula": "YbFe2O4", "space_group": "R-3m", "property": "a calculation that gave no result", "of": "relaxed structure and ground state", "method": {"name": "LAK", "program": "VASP 6.6.1", "in_general": "The crystal is relaxed with density functional theory in VASP, a plane-wave PAW code, using LAK, a meta-GGA functional, with spin. DFT starts from a learned potential's guess (PET-MAD or PET-OMat) where that lies near the starting structure, and from the starting structure too where the guess goes far. A few collinear magnetic orders are tried wherever a moment survives, and the relaxation keeps the starting symmetry unless such an order lowers it. All this is at 0 K, for perfectly ordered crystals, without zero-point energy, spin–orbit coupling, a Hubbard U or long-range dispersion forces. VASP gives the energies, forces and stresses, and our own optimiser moves the atoms and the cell, with the stress corrected for the finite cutoff."}, "notes": ["Its times may leave out other runs that it had begun."], "structure": {"relaxed_in": null, "starting_structure": "a measured one from the Crystallography Open Database", "before_relaxation": {"space_group": "R-3m", "cell": {"a": 3.455, "c": 25.054}, "sites": [["Yb", "3a", 0, 0, 0], ["Fe", "6c", 0, 0, 0.215], ["O", "6c", 0, 0, 0.1292], ["O", "6c", 0, 0, 0.2925]]}}, "notes_on_the_results": {"notes": ["It was stopped before it finished."]}, "run_times": {"this_calculation": ["VASP, LAK single point, 9 runs (spin-polarised, light settings): from 20 min (7 atoms, 169 k-points) to 2.8 h (14 atoms, 100 k-points) on 4 vCPUs (AMD EPYC), summing to 11 h.", "VASP, LAK single point, 8 runs (spin-polarised): from 84 min (14 atoms, 98 k-points, light settings) to 2.1 h (14 atoms, 100 k-points, light settings) on 16 vCPUs, summing to 14 h.", "The learned potential PET-OMat, finite-difference Hessian to precondition DFT's relaxation, 5 runs: from 12 s (14 atoms) to 14 s (7 atoms) on 4 vCPUs (AMD EPYC), summing to 64 s.", "VASP, LAK relaxation (7 atoms, 338 k-points, spin-polarised, 5 steps): 87 min on 16 vCPUs (AMD EPYC).", "VASP, LAK single point, with its SCF unconverged, 2 runs (7 atoms, 169 k-points, light settings): 34 to 46 min each on 4 vCPUs (AMD EPYC).", "VASP, check of an input that wasn't run, unfinished: 2 s on 4 vCPUs (AMD EPYC).", "VASP, LAK relaxation, unfinished, 4 runs (14 atoms, spin-polarised): from 6.0 h to 6.0 h (both of those: 120 k-points) on 16 vCPUs, summing to 24 h.", "VASP, LAK single point, unfinished, 4 runs (14 atoms, 392 k-points, spin-polarised): 6.0 h each on 16 vCPUs, summing to 24 h.", "Together these used 1061 vCPU-hours."]}}